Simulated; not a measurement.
{"formula": "CoIr7", "space_group": "Fm-3m", "property": "Bader charges", "method": {"name": "r²SCAN, with Bader's analysis of the density", "program": "our DFT code", "known_error": "In our tests on over 100 crystals, our DFT code's and VASP's mean charges of an element differed by 0.01 e in the median, and by about 0.3 e at most, in perchlorates, where our DFT code's match a calculation with all the electrons."}, "notes": ["Sites are numbered by element in the order of the structure's list, and are given only where an element's atoms differ by 0.05 e or more.", "A Bader charge is not an oxidation state: in a salt it's usually smaller, and in an alloy it also counts how the atoms share the space.", "Our own script averages the atoms' charges, and gives any maximum of the density on a bond between two like atoms of a non-metal or metalloid to those atoms.", "Electrons between the atoms, as in an electride, count as an atom's unless the density has a maximum there.", "The values leave out spin–orbit coupling.", "The remaining notes are on the crystal's structure and ground state.", "r²SCAN puts the magnetic metals Cr, Fe and Co too low in energy beside many of their compounds, so one that has been made can seem unstable, most of all where that element is among its competing phases.", "r²SCAN can give a metal moments that are too large, or that the real one lacks, and can choose the wrong order."], "caution": "The crystal's structure or ground state is in some doubt; see the notes after the results.", "values": {"mean_charges_e": {"Co": 0.71, "Ir": -0.1}, "charges_of_unlike_sites_e": {"Ir1": -0.02, "Ir2": -0.11}, "mean_basin_volumes_Å3": {"Co": 9.3, "Ir": 14.6}}, "structure": {"cell": {"a": 7.643}, "sites": [["Co", "4a", 0, 0, 0], ["Ir", "4b", 0.5, 0.5, 0.5], ["Ir", "24d", 0, 0.25, 0.25]], "relaxed_in": "r²SCAN", "starting_structure": "a calculated one from the Alexandria database"}, "ground_state": {"method": "r²SCAN", "program": "our DFT code", "energy_above_hull_meV_per_atom": 1, "magnetic_order": "ferromagnetic", "kind_of_order_is_decided_in_this_method": false}, "notes_on_the_results": {"notes": ["The remaining notes are on the crystal's structure and ground state.", "The magnetic order is undecided, since the lowest states are too close to rank with confidence."]}, "run_times": {"this_property": ["Our DFT code, r²SCAN single point with Bader charges (8 atoms, 9×9×9 k-mesh, spin-polarised): 41 s on 4 vCPUs (AMD EPYC)."]}}